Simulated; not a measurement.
{"formula": "SrHfO3", "space_group": "I4/mcm", "property": "point defect", "of": {"defect": "Nb on Hf's site"}, "method": {"name": "HSE06 supercell at one k-point, with the atoms held where r²SCAN left them after a search in PBEsol, and corrected for its size", "program": "VASP 6.6.1, with our DFT code for the band gap and the permittivities, and pydefect 0.10.1 for the correction", "known_error": "Twenty donors' levels were 0.13 eV from measured ones on average, but the eight deeper than 0.1 eV were 0.3 off and the worst 1.2."}, "notes": ["Charges from +1 to −3 were calculated, in a supercell of 60 atoms whose images lie 10.0 Å apart. There, at one mean-value k-point, away from Γ, VASP relaxed 18 defect structures with PBEsol, and then, with r²SCAN, the best at each charge that the defect held. A relaxation stops, often at its first step in the second functional, once it is predicted to gain under 4 meV more in the first or 8 meV in the second, and that gain is counted. One that runs out of steps may have up to 50 meV left. The size correction (after Kumagai and Oba) uses a static permittivity of 26 to 38 by axis.", "Where Nb has a partly filled d or f shell, its levels are less sure, since its structures and spins are r²SCAN's, and a hybrid too can misplace such a shell.", "Each charge's spin was chosen in PBEsol, at a k-point that splits degenerate levels, so a higher one may be the true one. Only the nearest neighbours are listed, so longer bonds may be left out.", "The remaining notes are on the crystal's structure and ground state.", "A real form can lie above another if it is made at high pressure or temperature. DFT can also misrank two forms, as r²SCAN puts rutile above anatase, and hcp Co above bcc.", "The gap in r²SCAN is typically 20 to 30% too narrow, by our tests.", "With spin–orbit coupling a gap in r²SCAN is usually too narrow, so it needn't be nearer the real one than the gap without."], "caution": "Some of these results are doubtful; see the notes after them.", "structure": {"cell": {"a": 5.742, "c": 8.295}, "sites": [["Sr", "4b", 0, 0.5, 0.25], ["Hf", "4c", 0, 0, 0], ["O", "4a", 0, 0, 0.25], ["O", "8h", 0.1958, 0.6958, 0]], "relaxed_in": "r²SCAN", "starting_structure": "a calculated one from the Materials Project"}, "values": {"host_band_gap_eV": 5.72, "stable_charges": [1, 0, -1, -2], "transition_levels": [{"charges": "+1/0", "above_valence_band_eV": 4.13, "below_conduction_band_eV": 1.59}, {"charges": "0/-1", "above_valence_band_eV": 4.7, "below_conduction_band_eV": 1.02}, {"charges": "-1/-2", "above_valence_band_eV": 5.37, "below_conduction_band_eV": 0.36}]}, "ground_state": {"method": "r²SCAN", "program": "our DFT code", "energy_above_hull_meV_per_atom": 7, "magnetic_order": "none"}, "notes_on_the_results": {"notes": ["The perfect crystal gains by a distortion that a defect or a carrier set off in another calculation, so it is probably unstable at 0 K, and these numbers are for the undistorted form.", "VASP then ran HSE06 on four of the defect's structures and on the perfect cell, with the atoms held. Those are the states that were stable in r²SCAN or might become so, and the hybrid hasn't tested any other charge. The valence-band top is the perfect cell's highest level, moved by r²SCAN's step from its k-point to the true top, and the gap of 5.7 eV is HSE06's by our DFT code. These values leave out spin–orbit coupling, which narrows the ground state's gap by 0.12 eV.", "As the Fermi level rises through the gap, the defect's charge goes from +1 to 0, then −1, then −2. (+1/0) lies 4.13 eV above the valence-band top and 1.59 eV below the conduction-band bottom. (0/−1) lies 4.70 eV above the valence-band top and 1.02 eV below the conduction-band bottom. (−1/−2) lies 5.37 eV above the valence-band top and 0.36 eV below the conduction-band bottom.", "Counting from the valence-band top, the study from r²SCAN's energies, in the same gap, has (+1/0) at 4.27 eV; (0/−1) at 4.71 eV; (−1/−2) at 5.27 eV.", "At a charge of +1, it has 6 O at 2.02 Å, where Hf had 6 O at 2.08 Å. At a charge of 0, with one unpaired electron and 86% of the atoms' spin on one Nb, it has 6 O at 2.03 to 2.10 Å, where Hf had 6 O at 2.08 Å. At a charge of −1, with two unpaired electrons and 89% of the atoms' spin on one Nb, it has 6 O at 2.11 to 2.16 Å, where Hf had 6 O at 2.08 Å. At a charge of −2, with three unpaired electrons and 85% of the atoms' spin on one Nb, it has 6 O at 2.18 Å, where Hf had 6 O at 2.08 Å.", "HSE06 often makes so wide a gap too narrow, by a few tenths of an eV or, in the widest, by over 2 eV, so levels may lie further from one edge or both than is given, and one just inside the true gap may be missed.", "The remaining notes are on the crystal's structure and ground state.", "The crystal lies 7 meV per atom above another structure of this formula, one from the Materials Project in space group Pnma."]}, "run_times": {"this_property": ["Our DFT code, HSE06 single point with band energies (10 atoms, 75 k-points, bands at 2 k-points): 29 s on 16 vCPUs (AMD EPYC).", "Our DFT code, r²SCAN single point with band energies (10 atoms, 5×5×5 k-mesh, bands at 4 k-points): 9 s on 4 vCPUs (AMD EPYC).", "Our DFT code, r²SCAN DFPT Γ-point phonons, permittivity and Born charges with their ground state (10 atoms, 75 k-points, further k-points of its own for the field's response): 50 s on 4 vCPUs (Intel Xeon 6975P-C).", "pydefect, finite-size charge corrections, 23 runs: 1 to 3 s each on 4 vCPUs, summing to 49 s.", "Its runs, timed or not, include those on the perfect crystal, and the semilocal search for the defect's structures."]}}